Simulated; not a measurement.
{"formula": "FePS", "space_group": "P2_1/c", "property": "self-trapping of a carrier as a small polaron", "of": {"carrier": "hole"}, "method": {"name": "r²SCAN supercell at one k-point, searched from several distortions in PBEsol, with the carrier's self-interaction avoided by taking its energy from an orbital of the distorted, neutral cell and its forces from a run with a twentieth of it", "program": "VASP 6.6.1, with our DFT code for the permittivities", "known_error": "In 34 cases in oxides and halides, of which only three were free holes, it agreed with measurement on whether a carrier traps itself."}, "notes": ["A starting distortion around a single atom was calculated for Fe and S, and for no other element. The ions of Fe are kept low-spin, and the method hasn't been tested on them."], "caution": "The crystal's structure or ground state is in some doubt; see the notes after the results.", "structure": {"cell": {"a": 5.5, "b": 5.489, "c": 5.544, "beta": 111.11}, "sites": [["Fe", "4e", 0.2235, 0.0008, 0.2075], ["P", "4e", 0.3524, 0.6264, 0.1266], ["S", "4e", 0.1596, 0.1255, 0.8162]], "relaxed_in": "r²SCAN", "starting_structure": "a calculated one from the Materials Project"}, "values": {"trapping_energy_eV": 0.0}, "ground_state": {"method": "r²SCAN", "program": "our DFT code", "energy_above_hull_meV_per_atom": 37, "magnetic_order": "none"}, "notes_on_the_results": {"notes": ["The supercell has 72 atoms, and its images lie 10.5 Å apart. In that cell, at one mean-value k-point, away from Γ, VASP relaxed five starting distortions with PBEsol, in which none bound the hole, and then the likeliest of them with r²SCAN. In r²SCAN, at that k-point, the undistorted cell's highest filled orbital is 87% on Fe, 7% on S and 6% on P, counting only what lies within spheres about the atoms.", "No self-trapped hole was found. From the likeliest starting structure it spread too far to count as localised in both functionals, even when the forces that it exerts on the atoms were artificially increased. So the trapping energy is given as 0. A large polaron, wider than the cell, isn't ruled out.", "The remaining notes are on the crystal's structure and ground state.", "The crystal lies 37 meV per atom above another structure of this formula, one from our own calculations in space group P2_1/c too but with its atoms arranged differently.", "At its size, the gap in r²SCAN is typically 20 to 40% too narrow, by our tests, and can be under half the real one."]}, "run_times": {"this_property": ["Our DFT code, r²SCAN single point (12 atoms, 72 k-points): 7 s on 4 vCPUs (AMD EPYC).", "Our DFT code, r²SCAN DFPT Γ-point phonons, permittivity and Born charges with their ground state (12 atoms, 150 k-points, further k-points of its own for the field's response): 37 s on 16 vCPUs (AMD EPYC)."]}}